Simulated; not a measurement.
{"formula": "La2YGe2", "space_group": "P4/mbm", "property": "orbital make-up of the electronic states", "method": {"name": "r²SCAN, with Löwdin's projections of the states", "program": "our DFT code", "known_error": "In our tests on 61 crystals, our DFT code and VASP agreed within 0.05 eV on a centre and 1 point on a share nine times in ten, but another choice of orbitals often changes a share by 10 to 60% of itself, and typically moves a centre by 0.1 eV, or by 0.3 for an early metal's d and 0.7 for a metal's p."}, "notes": ["Our DFT code projects the states on free atoms' orbitals, made orthogonal by Löwdin's method, and our own script averages over energy, so counts and shares are approximate.", "A shell's centre is the mean energy of the middle 80% of its filled states, over all its element's atoms, and its marks are the means around their 10% and 90% points. Its count includes its share of the bonds, so a formally empty shell has one too.", "Energies are from the Fermi level, and states are counted down to −12 eV, or −17 for La 5d, Y 4d, Ge 4s and Ge 4p. A shell may have gaps between its marks, so its centre is a mean and needn't be a level. Weight in a distant band can pull a mark far out, and the centre too.", "Densities of states are of both spins, and are converged to about 5%, except beside narrow peaks and in dips. Those at the Fermi level are averaged over about 0.1 eV, so beside a steep edge they take in its tail.", "The rest of the states lies in shells that aren't named, such as most elements' outer s, or in no orbital, as between the atoms. Most metals' empty p shells aren't projected on, so their neighbours' counts and shares take in part of that weight.", "The d shells of La and Y are wide enough to take in part of the neighbours' states, so their weight in the filled states and at the Fermi level can be too high.", "The f shell of La is empty in the free atom, so its count is mixed in from other states, and its weight in the filled states and at the Fermi level depends much on the projection.", "The remaining notes are on the crystal's structure and ground state.", "r²SCAN can give a metal moments that are too large, or that the real one lacks, and can choose the wrong order."], "caution": "The crystal's structure or ground state is in some doubt; see the notes after the results.", "values": {"filled_shells": {"La 5d": {"electrons_per_atom": 2.2, "centre_eV": -1.87, "lower_mark_eV": -6.4, "upper_mark_eV": -0.6}, "La 4f": {"electrons_per_atom": 0.2, "centre_eV": -1.05, "lower_mark_eV": -3.6, "upper_mark_eV": -0.3}, "Y 4d": {"electrons_per_atom": 1.8, "centre_eV": -1.56, "lower_mark_eV": -5.9, "upper_mark_eV": -0.5}, "Ge 4s": {"electrons_per_atom": 1.4, "centre_eV": -7.73, "lower_mark_eV": -8.2, "upper_mark_eV": -7.1}, "Ge 4p": {"electrons_per_atom": 3.0, "centre_eV": -1.57, "lower_mark_eV": -2.8, "upper_mark_eV": -0.6}}, "states_at_the_fermi_level_per_eV_per_atom": 0.26, "mean_states_per_eV_per_atom_in_ranges_from_the_fermi_level": {"−1.5 to 0 eV": 0.93, "−0.3 to 0 eV": 0.27, "0 to 0.3 eV": 0.46, "0 to 1.5 eV": 0.78}, "shares_at_the_fermi_level_percent": {"Ge 4p": 29, "Y 4d": 28, "La 5d": 27, "La 4f": 8, "the rest": 8}, "states_at_the_fermi_level_per_eV_per_atom_of_its_element": {"La 5d": 0.18, "La 4f": 0.051, "Y 4d": 0.37, "Ge 4s": 0.002, "Ge 4p": 0.19}}, "structure": {"cell": {"a": 8.15, "c": 4.227}, "sites": [["La", "4g", 0.1386, 0.6386, 0], ["Y", "2b", 0, 0, 0.5], ["Ge", "4h", 0.3327, 0.8327, 0.5]], "relaxed_in": "r²SCAN", "starting_structure": "a calculated one from the Alexandria database"}, "ground_state": {"method": "r²SCAN", "program": "our DFT code", "energy_above_hull_meV_per_atom": 39, "magnetic_order": "ferromagnetic", "kind_of_order_is_decided_in_this_method": false}, "notes_on_the_results": {"notes": ["Within 1.5 eV of the Fermi level the density of states, per eV and atom and averaged over about 0.1 eV, is highest (1.61) at −1.20 eV. It stays above half of that from −1.93 to −0.43 eV, which reaches beyond those 1.5 eV. Within 1.5 eV of the Fermi level it is lowest (0.22) at −0.05 eV.", "The remaining notes are on the crystal's structure and ground state.", "The magnetic order is undecided, since the lowest states are too close to rank with confidence."]}, "run_times": {"this_property": ["Our DFT code, r²SCAN single point with density of states (10 atoms, 225 k-points, 1,024-point k-mesh for the density of states, spin-polarised): 49 s on 16 vCPUs (AMD EPYC)."]}}